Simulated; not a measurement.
{"formula": "KCl", "space_group": "Fm-3m", "property": "the electronic and static permittivities, Born charges and optical vibrations at Γ", "method": {"name": "the dielectric response, starting from the crystal as relaxed in PBE", "program": "our DFT code", "run_in": "PBE", "as_run": ["Our DFT code calculated the response to a field and the vibrations at Γ by perturbation theory in PBE, for the relaxed crystal."], "by_quantity": ["birefringence: PBE, of the electrons alone, at long wavelengths; in size", "refractive index: PBE, of the electrons alone, at long wavelengths"], "in_general": "Perturbation theory gives the electronic permittivity and, except in most magnets, the Born charges. Where it can't take the ground state's functional, another stands in. Harmonic vibrations give the ions' part. Against measurements, r²SCAN's electronic permittivity was typically 5% off (HSE06's 2%), at worst 31% high or 66% low, and the top frequency 3%. Across 120 crystals, r²SCAN's static permittivity was typically 4% off below 20, and 21% above. Our DFT code gives the electrons' response and force constants. A repeat uses VASP. Our own scripts take slopes where runs give only forces or Berry phases, impose symmetry and sum rules, find the modes, and apply Gonze and Lee's formulas."}, "notes": ["Our DFT code calculated the response to a field and the vibrations at Γ by perturbation theory in PBE, for the relaxed crystal."], "structure": {"cell": {"a": 6.378}, "sites": [["K", "4a", 0, 0, 0], ["Cl", "4b", 0.5, 0.5, 0.5]], "relaxed_in": "PBE", "starting_structure": "a measured one from the Crystallography Open Database"}, "values": {"electronic_permittivity": 2.28, "static_permittivity": 5.6, "refractive_index": 1.511, "birefringence": 0, "lowest_optical_vibration_at_Γ_in_cm⁻¹": 126, "highest_vibration_at_Γ_without_the_longitudinal_shift_in_cm⁻¹": 126, "highest_vibration_at_Γ_with_the_longitudinal_shift_in_cm⁻¹": 197}, "notes_on_the_results": {"notes": ["Electronic permittivity ε∞, with the ions held: 2.28. Well below the gap and above the vibrations, the mean gives a refractive index of 1.511.", "Born charges in e, as means over directions: K +1.13, Cl −1.13.", "Static permittivity, with the ions free and the cell held: 5.56. The ions' part comes from the vibration at 126 cm⁻¹, whose kinetic energy is 52% Cl and 48% K.", "Optical vibrations at Γ, without the longitudinal shift, in cm⁻¹: 126* (×3). Those marked * are infrared-active. With the field that a long polar wave brings, the highest frequency in any direction is 197 cm⁻¹."]}, "run_times": {"this_calculation": ["Our DFT code, PBE DFPT Γ-point phonons, permittivity and Born charges with their ground state (2 atoms, 5×5×5 k-mesh, 6×6×6 k-mesh for the field's response in a reduced basis): 15 s on 4 vCPUs (Intel Xeon)."]}}